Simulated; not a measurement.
{"formula": "SrNi4P2", "space_group": "R-3m", "property": "plasma frequency and Fermi velocity", "method": {"name": "r²SCAN", "program": "The DFT code and BoltzTraP2 26.3.1", "known_error": "In our tests on 28 metals, its plasma frequencies missed the measured ones by 13% in the median and were mostly too high, most of all in the magnets Fe and FeSn, at 1.7 and 2.6 times the measured."}, "notes": ["BoltzTraP2 interpolated the bands from 2041 irreducible k-points. The sums over the Fermi surface are at 300 K, without spin–orbit coupling. The plasma frequency is Drude's, unscreened. All electrons are taken to have one mean free path λ, which isn't calculated. Correlations that make electrons heavier are left out.", "These are the figures of the magnetic order that is given, and can change much with that order."], "caution": "The crystal's structure or ground state is in some doubt; see the notes after the results.", "structure": {"cell": {"a": 3.873, "c": 23.265}, "sites": [["Sr", "3a", 0, 0, 0], ["Ni", "6c", 0, 0, 0.1431], ["Ni", "6c", 0, 0, 0.4368], ["P", "6c", 0, 0, 0.2384]], "relaxed_in": "r²SCAN", "starting_structure": "a calculated one from the Alexandria database"}, "values": {"plasma_frequency_eV": 4.34, "rms_fermi_velocity_1e5_m_per_s": 4.51, "resistivity_times_mean_free_path_1e-16_ohm_m2": 12.8, "lowest_plasma_frequency_eV": 0.8, "highest_plasma_frequency_eV": 5.29, "resistivity_times_mean_free_path_along_best_axis_1e-16_ohm_m2": 8.76, "resistivity_times_mean_free_path_along_worst_axis_1e-16_ohm_m2": 180}, "ground_state": {"method": "r²SCAN", "program": "dft", "energy_above_hull_meV_per_atom": 69, "magnetic_order": "antiferromagnetic", "kind_of_order_is_decided_in_this_method": false}, "notes_on_the_results": {"notes": ["The plasma frequency is 5.29 eV in the ab plane and 0.80 along c, with a root mean square of 4.34. On their own k-mesh, these sums have 0.51 states per eV and atom at the Fermi level.", "The resistivity times λ is 8.76 × 10⁻¹⁶ Ω m² in the ab plane and 180 along c, with a harmonic mean of 12.8.", "The remaining notes are on the crystal's structure and ground state.", "The magnetic order is undecided, since the lowest states are too close to rank with confidence. DFT often gives a metal weak moments that the real one lacks, so this one's may not be real."]}, "run_times": {"this_property": ["r²SCAN single point with band energies, 14 runs (14 atoms, 675 k-points, spin-polarised): from 20 s (bands at 40 k-points) to 63 s (bands at 320 k-points) on 16 vCPUs (AMD EPYC), summing to 9.7 min.", "BoltzTraP2, band interpolation and Boltzmann transport, 5 runs (14 atoms, 20 bands): from 7 s (40 irreducible k-points) to 32 s (2,041 irreducible k-points) on 4 vCPUs (AMD EPYC), summing to 66 s.", "Together these used 2.6 vCPU-hours."]}}